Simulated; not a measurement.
{"step": "Hf(N(CH3)2)3(Cp)* → Hf(N(CH3)2)2(Cp)* + N(CH3)2*", "abbreviations": {"Cp": "cyclopentadienyl, C5H5"}, "face": "HfSi(210)", "about": "Part of a network of reactions for the thermal atomic layer deposition of HfSi on itself. The slab was cut from the crystal at rev-vdW-DF2's lattice (a = 6.878, b = 3.778, c = 5.234 Å), and is 6.0 Å thick, with its lowest 42% of atoms held and Si outermost. In rev-vdW-DF2 it had the lowest surface energy of 39 endings of 9 low-index faces that aren't polar, each in its smallest cell, at chemical potentials midway between those of the film's equilibria with its two neighbouring solids. In rev-vdW-DF2's tests of this slab with Cl, CO and an adatom, a finer k-mesh than the energies' moved an energy of adsorption by up to 0.004 eV (0.2%), a wider cell (where the site was the same) by 0.009 eV (0.5%), and more held layers by 0.07 eV (4.1%), where the percentages are of those energies' mean size.", "method": "Plane-wave PAW DFT in our DFT code. rev-vdW-DF2 made the structures and vibrations, from starts that learned potentials proposed, and r²SCAN+rVV10, optB88-vdW and RPBE are single points on those structures. optB88-vdW is close kin to rev-vdW-DF2, so their agreement shows little, and RPBE has no dispersion, so it binds large fragments too weakly. A star marks what is adsorbed. Each fragment is alone in its cell on a clean face, where a film that grows is crowded and rough. Energies are electronic, with no zero-point energy unless they say so. The slab is Hf48Si48, with its lowest 40 atoms held, in a cell of 2.14 nm² by 25 Å, with a dipole correction. Its k-mesh is 2×2 shifted for structures and 2×2 shifted for energies, which are extrapolated from a Gaussian smearing of 0.2 eV. Each energy had a search for lower electronic states. rev-vdW-DF2's also tested for a magnet, and the other methods have spin only where it found one. Wavenumbers are with the slab held still, so by the reduced mass the stretch of a bond to one of its atoms is too low, by up to about half where that atom is much the lighter. Reactants and products are each at their lowest found, and apart, from runs that aren't among those timed here. For a metal complex that any cycle doses, a whole silane, H2, O2, O3 and N2O, that is only among the forms in which it lands from the gas. Free molecules and solids were relaxed in rev-vdW-DF2 too, in cells and meshes of their own, and each method has one cutoff for them and the slab. Atoms count as bonded within 1.22 times the sum of their covalent radii plus 0.1 Å, and hollows of different stacking aren't told apart.", "search": "The learned potential PET-MAD began 18 scans and 40 guesses with the bonds half made, and refined the lowest. Another learned potential climbed from 32 copies of the lowest tops. DFT tried 3 of the lowest paths, and a lower one may exist. Moves between sites and conformers are taken to be faster than the step. One calculator jumped between all these structures, which is the likely cause of any warning on its trajectory's energy.", "known_errors": ["Against 15 barriers of small molecules on Ru, Rh, Ir and NiAl, derived from measurements (three are those of functionals that match molecular beams, one of them RPBE), the mean absolute error was 0.41 eV (46% of the mean size) in rev-vdW-DF2, 0.50 (55%) in r²SCAN+rVV10, 0.35 (39%) in optB88-vdW and 0.16 (18%) in RPBE. On average rev-vdW-DF2 put the 7 from the gas 0.56 eV (77%) too low, the 5 splittings on the surface 0.29 eV (31%) too low and the 3 recombinations 0.28 eV (22%) too high. In rev-vdW-DF2, 29 differences between them of over 0.2 eV (0.87 on average) were 58% off, and 86% had the right sign. So rev-vdW-DF2 missed our pass mark (0.2 eV and 25%, with differences under 50% off and 85% right in sign). RPBE met it. Trends between faces are barely tested. No measured case had a halogen, a precursor or a large ligand, or was on Mo or a silicide.", "In all 26 whole reactions that were checked against tabulated enthalpies (of metal halides, carbonyls and RuO₄), all four methods put the way from the gaseous precursor to the film too far uphill, by a mean 1.6 to 1.9 eV a molecule (47% to 57% of the mean size). Their spread doesn't show this error, and how it's shared among the steps is unknown.", "A random 162 steps were searched again on PET-MAD alone, about three times as hard and from another seed. In rev-vdW-DF2 its top was over 0.1 eV lower (about 14% of a typical barrier) in 24, and that much higher in 11. Only 10 of the lower ones were converged saddles that lead to the products, and those were at most 0.5 eV lower.", "As a test of the program alone, VASP made r²SCAN+rVV10 single points on the same structures for 1099 steps of smaller fragments without spin. Its barriers differed from our DFT code's by a mean 0.004 eV (0.6% of their mean size), and by at most 0.03."], "outcome": "The top is a saddle that was converged on DFT's forces, with a negative curvature along its mode. DFT relaxations from its two sides gave the structures before and after it. Those could stop at 0.05 eV/Å, so either may be a shelf and no true minimum. It's the highest point of a path of several stages, not all of which DFT followed.", "top_above_the_reactants_eV": {"rev-vdW-DF2": 0.35, "r²SCAN+rVV10": 0.35, "optB88-vdW": 0.37, "RPBE": 0.63, "range": "0.28 eV, 66% of their mean size (0.02 eV without RPBE)"}, "top_above_the_free_molecule_eV": {"rev-vdW-DF2": -1.26, "r²SCAN+rVV10": -1.45, "optB88-vdW": -1.39, "RPBE": 1.17, "range": "2.62 eV, 199% of their mean size (0.19 eV without RPBE)", "signs": "differ, but only by RPBE's"}, "reaction_energy_eV": {"rev-vdW-DF2": -1.54, "r²SCAN+rVV10": -1.56, "optB88-vdW": -1.45, "RPBE": -1.14, "range": "0.42 eV, 30% of their mean size (0.11 eV without RPBE)", "signs": "agree"}, "rates": {"about": "By transition-state theory, at kT/h over the highest in free energy of the top and the two sides, with no tunnelling, diffusion or count of equivalent paths. Where two fragments meet, a constant is per site, and is to be multiplied by both coverages. The adsorbate's atoms vibrate harmonically on a rigid slab, with imaginary modes and those under 50 cm⁻¹ raised to that, which understates the entropy of what is loosely bound.", "°C": [200, 300, 400], "forward": {"rev-vdW-DF2_zero_point_change_to_the_top_eV": 0.02, "rev-vdW-DF2_prefactor_over_the_top_at_300_°C_per_s": "9.6e+11", "log10_rate_constant_per_s": {"rev-vdW-DF2": [8.0, 8.7, 9.2], "r²SCAN+rVV10": [8.0, 8.7, 9.2], "optB88-vdW": [7.8, 8.5, 9.0], "RPBE": [5.0, 6.2, 7.1], "range": [3.0, 2.5, 2.1], "range_without_RPBE": [0.2, 0.2, 0.2]}}, "backward": {"rev-vdW-DF2_zero_point_change_to_the_top_eV": 0.0, "rev-vdW-DF2_prefactor_over_the_top_at_300_°C_per_s": "1.6e+12", "log10_rate_constant_per_s": {"rev-vdW-DF2": [-8.0, -4.5, -2.0], "r²SCAN+rVV10": [-8.1, -4.6, -2.1], "optB88-vdW": [-7.2, -3.8, -1.4], "RPBE": [-6.7, -3.4, -1.1], "range": [1.4, 1.2, 1.0], "range_without_RPBE": [0.9, 0.8, 0.7]}}, "from_the_gas": {"about": "Of an ideal gas that is trapped at every collision, and then either leaves or takes this step, on 15 sites a nm².", "collisions_per_site_and_s_at_10_Pa": [4200.0, 3800.0, 3500.0], "log10_chance_per_collision": {"rev-vdW-DF2": [0.0, 0.0, -0.3], "r²SCAN+rVV10": [0.0, 0.0, 0.0], "optB88-vdW": [0.0, 0.0, 0.0], "RPBE": [-22.2, -19.9, -18.2], "range": [22.2, 19.9, 18.2], "range_without_RPBE": [0.0, 0.0, 0.3]}}}, "in_rev-vdW-DF2": {"apart": {"Hf(N(CH3)2)3(Cp)*": "H to 1 Hf; N to 1 Hf", "Hf(N(CH3)2)2(Cp)*": "Hf to 3 Hf and 2 Si; N to 1 Hf (×2)", "N(CH3)2*": "N to 1 Hf"}, "along_the_path": {"before": {"eV_against_the_top_on_the_structures_mesh": -0.19, "parting_Hf1–N6_Å": 2.39, "bonded": "Hf to 1 Hf and 1 Si; N to 1 Hf (×2)"}, "top": {"eV_against_the_top_on_the_structures_mesh": 0.0, "parting_Hf1–N6_Å": 3.2, "bonded": "Hf to 1 Hf and 1 Si; N to 1 Hf (×2)"}, "after": {"eV_against_the_top_on_the_structures_mesh": -0.84, "parting_Hf1–N6_Å": 3.75, "bonded": "Hf to 1 Hf and 1 Si; N to 1 Hf (×2)"}}, "at_the_top": {"bonds_to_the_slab_Å": {"Hf1–Si(s)": [2.76], "Hf1–Hf(s)": [3.56], "N6–Hf(s)": [2.16], "N15–Hf(s)": [2.45]}, "own_bonds_Å": {"C2–N6": 1.47, "N6–C7": 1.47, "Hf1–N15": 2.21, "C11–N15": 1.48, "N15–C16": 1.49, "Hf1–N24": 2.08, "C20–N24": 1.46, "N24–C25": 1.46, "Hf1–C29": 2.48, "Hf1–C31": 2.53, "C29–C31": 1.42, "Hf1–C33": 2.53, "C31–C33": 1.42, "Hf1–C35": 2.51, "C33–C35": 1.42, "Hf1–C37": 2.47, "C29–C37": 1.43, "C35–C37": 1.42}, "bader_charge_e": -0.28, "bader_charges_e": {"Hf1": 2.09, "C2": 0.31, "N6": -1.16, "C7": 0.3, "C11": 0.3, "N15": -1.19, "C16": 0.25, "C20": 0.34, "N24": -1.15, "C25": 0.34, "C29": -0.17, "C31": -0.11, "C33": -0.14, "C35": -0.16, "C37": -0.24}, "work_function_eV": {"clean": 4.4, "with_it": 3.61}, "d_band_centre_of_the_bonded_atoms_when_clean_eV": 1.36, "largest_move_of_a_slab_atom_Å": 0.33, "wavenumbers_cm-1": "57i 40 50 57 68 81 85 90 98 111 139 145 154 167 187 195 199 219 236 239 251 259 264 273 274 279 291 308 313 333 364 398 427 477 479 549 595 600 806 807 820 831 842 863 877 902 918 930 986 992 1010 1016 1038 1041 1056 1058 1061 1064 1069 1083 1105 1108 1112 1115 1127 1179 1190 1218 1234 1356 1364 1368 1375 1384 1395 1403 1406 1409 1413 1417 1419 1422 1426 1428 1430 1439 1440 1447 1452 1461 1469 2773 2842 2847 2853 2879 2880 2884 2890 2894 2903 2936 2937 2953 2957 2985 2993 3047 3050 3071 3110 3131 3143 3156", "structure_Å": "Hf1 0.00 0.00 2.60; C2 3.69 1.69 2.75; H3 3.52 1.50 3.83; H4 4.19 0.80 2.32; H5 4.41 2.53 2.67; N6 2.45 1.99 2.03; C7 1.92 3.30 2.45; H8 0.84 3.37 2.25; H9 2.09 3.49 3.52; H10 2.42 4.13 1.91; C11 -2.95 -1.49 2.85; H12 -3.96 -1.51 2.40; H13 -2.52 -2.49 2.76; H14 -3.07 -1.25 3.92; N15 -2.11 -0.47 2.16; C16 -2.86 0.81 2.28; H17 -3.83 0.74 1.76; H18 -2.30 1.66 1.85; H19 -3.08 1.07 3.33; C20 0.72 1.85 4.96; H21 0.52 2.92 5.16; H22 1.66 1.78 4.40; H23 0.88 1.36 5.94; N24 -0.37 1.22 4.24; C25 -1.46 1.01 5.19; H26 -1.95 1.96 5.46; H27 -2.24 0.34 4.80; H28 -1.08 0.55 6.12; C29 1.98 -1.27 3.38; H30 2.95 -0.79 3.34; C31 1.09 -1.29 4.48; H32 1.25 -0.80 5.44; C33 -0.06 -2.03 4.11; H34 -0.93 -2.20 4.74; C35 0.13 -2.50 2.79; H36 -0.56 -3.12 2.21; C37 1.38 -2.03 2.33; H38 1.90 -2.34 1.41; Hf(s) -1.92 -1.04 -0.22; Si(s) -0.01 0.79 -0.04; Hf(s) 2.59 1.68 -0.11"}}, "notes": ["Hf(N(CH3)2)3(Cp)* is taken as it lands from the gas, with no full bond from its Hf to the slab. A form with one may be much lower, and may be the one in which it lands on another face.", "Whatever has over nine atoms other than H is in a wider cell than the rest. Each energy is taken against its own cell's clean slab.", "In RPBE the reactant lies above the free molecule at this structure, so that method's rates here mean little."], "run_times": ["a search for a fragment's poses with the learned potential PET-MAD (134 atoms): 1,998 s on 16 vCPUs (AMD EPYC).", "a search for a step's saddles with the learned potential PET-MAD (134 atoms): 4,431 s on 16 vCPUs (Intel Xeon).", "rev-vdW-DF2 search for a saddle and its ends in our DFT code, with the learned potential PET-MAD choosing the steps (134 atoms): 12,012 s on 16 vCPUs (Intel Xeon).", "rev-vdW-DF2 relaxation of a slab in our DFT code (96 atoms): 89 s on 16 vCPUs (AMD EPYC).", "rev-vdW-DF2 single point on a slab in our DFT code, with a search for lower electronic states, 3 runs (96 to 134 atoms): 130 to 389 s each on 16 vCPUs (AMD EPYC, Intel Xeon).", "r²SCAN+rVV10 single point on a slab in our DFT code, with a search for lower electronic states, 2 runs (96 to 134 atoms): 327 to 360 s each on 16 vCPUs (Intel Xeon).", "optB88-vdW single point on a slab in our DFT code, with a search for lower electronic states, 2 runs (96 to 134 atoms): 138 to 354 s each on 16 vCPUs (Intel Xeon).", "RPBE single point on a slab in our DFT code, with a search for lower electronic states, 2 runs (96 to 134 atoms): 66 to 95 s each on 16 vCPUs (AMD EPYC, Intel Xeon).", "searches for saddles and their ends with a learned potential, and not DFT (134 atoms): 24 s on one shared H100.", "rev-vdW-DF2 force constants of an adsorbate by finite differences in our DFT code, 7 runs (134 atoms): 1,326 to 2,914 s each on 16 vCPUs (AMD EPYC, Intel Xeon)."]}